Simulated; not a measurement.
{"formula": "Ca4AsCl5", "space_group": "C2/m", "property": "relaxed structure and formation energy", "method": {"name": "r²SCAN+rVV10", "program": "dft"}, "notes": ["A learned potential took the relaxation's first steps, and DFT finished it. No distortion of lower symmetry was looked for, except any that an order of spins or orbitals brings, so the crystal may be unstable against one.", "The hull is built from a list of measured and predicted phases of these elements, in the same method. Most of those were relaxed by a learned potential and then loosely by DFT, which in a few left the potential's cell as it was.", "A label such as Ca1 counts that element's sites, in the structure's order.", "The formation energy is relative to fcc Ca, grey As and Cl₂ molecules.", "Our list of phases has no other structure of this formula, so none was compared.", "The gap of a halide in r²SCAN+rVV10 is typically 25 to 35% too narrow, by our tests."], "values": {"formation_energy_eV_per_atom": -2.471, "energy_above_hull_meV_per_atom": 21, "cohesive_energy_eV_per_atom": 4.32, "band_gap_eV": 2.01, "gap_is_direct": false, "least_direct_gap_eV": 2.04, "density_g_per_cm3": 2.5, "volume_Å3_per_atom": 27.35, "magnetic_order": "none", "dimensions_of_bonding": 3, "is_polar": false, "nearest_neighbours_Å": {"Ca–Cl": 2.73, "Ca–As": 2.85}, "neighbours": {"Ca1": "5 Cl (2 at 2.73, 1 at 2.80 and 2 at 2.87 Å) and 1 As at 2.85 Å [CaCl₅As octahedron, angles 79 to 101°]", "Ca2": "4 Cl (1 at 2.79, 1 at 2.86 and 2 at 2.88 Å) and 2 As at 2.85 Å [CaCl₄As₂ octahedron]", "As": "6 Ca at 2.85 Å", "Cl1": "4 Ca at 2.88 Å", "Cl2": "4 Ca (1 at 2.80, 1 at 2.86 and 2 at 2.87 Å)", "Cl3": "3 Ca (2 at 2.73 and 1 at 2.79 Å)"}, "shortest_distances_of_other_pairs_Å": {"Ca–Ca": 3.93}, "lowest_mixture_of_other_formulas": [{"formula": "Ca3AsCl3", "space_group": "Pm-3m", "share_of_atoms": 0.7, "formation_energy_eV_per_atom": -2.357, "structure_is_from": "the Materials Project"}, {"formula": "CaCl2", "space_group": "Pbca", "share_of_atoms": 0.3, "formation_energy_eV_per_atom": -2.808, "structure_is_by_analogy": true}], "energy_above_that_mixture_meV_per_atom": 21}, "structure": {"cell": {"a": 17.493, "b": 4.122, "c": 7.959, "beta": 107.62}, "sites": [["Ca", "4i", 0.1708, 0, 0.1241], ["Ca", "4i", 0.497, 0, 0.751], ["As", "2a", 0, 0, 0], ["Cl", "2c", 0, 0, 0.5], ["Cl", "4i", 0.3313, 0, 0.1284], ["Cl", "4i", 0.3296, 0, 0.6508]], "relaxed_in": "r²SCAN+rVV10", "before_relaxation": {"source": "a calculated one from the Alexandria database", "space_group": "C2/m", "cell": {"a": 17.746, "b": 4.166, "c": 8.169, "beta": 105.8}, "sites": [["Ca", "4i", 0.1681, 0, 0.1158], ["Ca", "4i", 0.499, 0, 0.755], ["As", "2a", 0, 0, 0], ["Cl", "2c", 0, 0, 0.5], ["Cl", "4i", 0.3299, 0, 0.1266], ["Cl", "4i", 0.334, 0, 0.6661]]}}, "notes_on_the_results": {"notes": ["Through its 1 As and 5 Cl, Ca1 shares edges with 8 Ca, and corners with 2 Ca (Ca–Cl/As–Ca 162 to 180°). Through its 2 As and 4 Cl, Ca2 shares edges with 8 Ca, and corners with 5 Ca (Ca–Cl/As–Ca 162 to 180°).", "The CaCl₂ in the mixture lies 10 meV per atom below a measured form, which is in space group Pnnm (COD 1011280).", "The relaxed crystal is itself among the listed phases, one from Alexandria.", "No moments survive from a start with parallel spins.", "The band gap is indirect, from Γ to the zone-boundary point k = (1, 0, 0). The least direct gap lies at the zone-boundary point k = (1, 0, 0). Here k is in the reciprocal axes of the conventional cell."], "on_the_method": {"known_error": "On compounds with a large volume per atom in our tests, it missed measured formation enthalpies by 0.06 eV per atom and volumes by 1.7% on average. Its competing phases and elements may have used any of our builds. Put on one zero, their energies agreed within 0.13 meV per atom in nine of ten, but about one magnetic run in fifty ended in another state."}}, "run_times": {"relaxation_and_ground_state": ["The learned potential PET-MAD, first guess at the structure, which DFT may not use (10 atoms): 14 s on 4 vCPUs (Intel Xeon).", "r²SCAN+rVV10 single point (10 atoms, 36 k-points, spin-polarised): 25 s on 4 vCPUs (Intel Xeon).", "r²SCAN+rVV10 single point (10 atoms, 160 k-points): 7 s on 16 vCPUs (Intel Xeon).", "r²SCAN+rVV10 relaxation (10 atoms, 36 k-points, 5 steps): 8 s on 16 vCPUs (Intel Xeon).", "r²SCAN+rVV10 single point with band energies (10 atoms, 36 k-points, bands at 85 k-points): 10 s on 16 vCPUs (Intel Xeon).", "r²SCAN+rVV10 single point with band energies (10 atoms, 36 k-points, bands at 10 k-points): 12 s on 4 vCPUs (Intel Xeon).", "Together these used 10 vCPU-minutes."]}}